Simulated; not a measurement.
{"formula": "Pt9Al2Sb", "space_group": "P4/mmm", "property": "Bader charges", "method": {"name": "r²SCAN, with Bader's analysis of the density", "program": "our DFT code", "known_error": "In our tests on over 100 crystals, our DFT code's and VASP's mean charges of an element differed by 0.01 e in the median, and by about 0.3 e at most, in perchlorates, where our DFT code's match a calculation with all the electrons."}, "notes": ["Sites are numbered by element in the order of the structure's list, and are given only where an element's atoms differ by 0.05 e or more.", "A Bader charge is not an oxidation state: in a salt it's usually smaller, and in an alloy it also counts how the atoms share the space.", "Our own script averages the atoms' charges, and gives any maximum of the density on a bond between two like atoms of a non-metal or metalloid to those atoms.", "Electrons between the atoms, as in an electride, count as an atom's unless the density has a maximum there.", "The values leave out spin–orbit coupling."], "structure": {"cell": {"a": 3.939, "c": 11.865}, "sites": [["Pt", "1a", 0, 0, 0], ["Pt", "2e", 0, 0.5, 0.5], ["Pt", "2g", 0, 0, 0.3379], ["Pt", "4i", 0, 0.5, 0.1774], ["Al", "2h", 0.5, 0.5, 0.3426], ["Sb", "1c", 0.5, 0.5, 0]], "relaxed_in": "r²SCAN", "starting_structure": "a calculated one from the Alexandria database"}, "values": {"mean_charges_e": {"Pt": -0.6, "Al": 2.16, "Sb": 1.07}, "charges_of_unlike_sites_e": {"Pt1": -0.43, "Pt2": -0.8, "Pt3": -0.63, "Pt4": -0.52}, "mean_basin_volumes_Å3": {"Pt": 17.6, "Al": 5.2, "Sb": 14.8}}, "ground_state": {"method": "r²SCAN", "program": "our DFT code", "energy_above_hull_meV_per_atom": 28, "magnetic_order": "none"}, "run_times": {"this_property": ["Our DFT code, r²SCAN single point with Bader charges (12 atoms, 486 k-points): 33 s on 4 vCPUs (AMD EPYC)."]}}